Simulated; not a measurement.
{"formula": "BaMgAuAl2", "space_group": "Imm2", "property": "relaxed structure and formation energy", "method": {"name": "r²SCAN", "program": "our DFT code", "known_error": "On alloys and other crystals with few anions or none in our tests, it missed measured formation enthalpies by 0.05 eV per atom and volumes by 1.5% on average. Its competing phases and elements may have used any of our builds. Put on one zero, their energies agreed within 0.13 meV per atom in nine of ten, but about one magnetic run in fifty ended in another state."}, "notes": ["A learned potential took the relaxation's first steps, and DFT finished it. No distortion of lower symmetry was looked for, except any that an order of spins or orbitals brings, so the crystal may be unstable against one.", "The values with spin–orbit coupling rest on a further run, with no atom moved. All the others leave it out. In our tests on six compounds, our DFT code and VASP differed by 0.01 eV per atom on average in the coupling's effect on the formation energy.", "The hull is built from a list of measured and predicted phases of these elements, in the same method. Most of those were relaxed by a learned potential and then loosely by DFT, which in a few left the potential's cell as it was.", "In our tests the cohesive energies of 22 transition metals missed by 0.4 eV per atom on average, and a compound carries its elements' errors in proportion.", "The states at the Fermi level are averaged over about 0.1 eV.", "A label such as Al1 counts that element's sites, in the structure's order.", "The formation energy is relative to bcc Ba, hcp Mg, fcc Au and fcc Al.", "Our list of phases has no other structure of this formula, so none was compared."], "values": {"formation_energy_eV_per_atom": -0.45, "energy_above_hull_meV_per_atom": 40, "cohesive_energy_eV_per_atom": 3.32, "band_gap_eV": 0.0, "states_at_fermi_level_per_eV_per_atom": 0.52, "unenhanced_sommerfeld_coefficient_mJ_per_K2_per_mol_of_atoms": 1.22, "density_g_per_cm3": 5.62, "volume_Å3_per_atom": 24.37, "magnetic_order": "none", "formation_energy_with_spin_orbit_eV_per_atom": -0.462, "band_gap_with_spin_orbit_eV": 0.0, "states_at_fermi_level_with_spin_orbit_per_eV_per_atom": 0.51, "dimensions_of_bonding": 3, "is_polar": true, "nearest_neighbours_Å": {"Au–Al": 2.64, "Mg–Au": 2.71, "Ba–Al": 3.51}, "neighbours": {"Ba": "8 Al (4 at 3.51, 2 at 3.64 and 2 at 3.70 Å), 4 Au at 3.55 Å and 4 Mg (2 at 3.66 and 2 at 3.68 Å)", "Mg": "2 Au at 2.71 Å, 6 Al (2 at 2.83 and 4 at 3.27 Å) and 4 Ba (2 at 3.66 and 2 at 3.68 Å) [distorted cuboctahedron]", "Au": "3 Al (1 at 2.64 and 2 at 2.76 Å), 2 Mg at 2.71 Å and 4 Ba at 3.55 Å", "Al1": "1 Au at 2.64 Å, 2 Al at 2.79 Å, 2 Mg at 2.83 Å and 4 Ba at 3.51 Å", "Al2": "2 Au at 2.76 Å, 2 Al at 2.79 Å, 4 Mg at 3.27 Å and 4 Ba (2 at 3.64 and 2 at 3.70 Å) [distorted cuboctahedron]"}, "lowest_mixture_of_other_formulas": [{"formula": "BaAuAl", "space_group": "P2_13", "share_of_atoms": 0.4, "formation_energy_eV_per_atom": -0.702, "structure_is_from": "OQMD"}, {"formula": "BaAl4", "space_group": "I4/mmm", "share_of_atoms": 0.333, "formation_energy_eV_per_atom": -0.28, "structure_is_from": "the Materials Project"}, {"formula": "Mg3Au", "space_group": "P6_3cm", "share_of_atoms": 0.267, "formation_energy_eV_per_atom": -0.434, "structure_is_from": "the Materials Project"}], "energy_above_that_mixture_meV_per_atom": 40}, "structure": {"cell": {"a": 4.568, "b": 4.679, "c": 11.4}, "sites": [["Ba", "2a", 0, 0, 0], ["Mg", "2b", 0, 0.5, 0.249], ["Au", "2a", 0, 0, 0.6204], ["Al", "2a", 0, 0, 0.3891], ["Al", "2b", 0, 0.5, 0.749]], "relaxed_in": "r²SCAN", "before_relaxation": {"source": "a calculated one from the Alexandria database", "space_group": "Imm2", "cell": {"a": 4.599, "b": 4.691, "c": 11.455}, "sites": [["Ba", "2a", 0, 0, 0], ["Mg", "2b", 0, 0.5, 0.2505], ["Au", "2a", 0, 0, 0.6215], ["Al", "2a", 0, 0, 0.3898], ["Al", "2b", 0, 0.5, 0.7513]]}}, "notes_on_the_results": {"notes": ["No moments survive from a start with parallel spins. The first, coarse run had moments, which died in the relaxation."]}, "run_times": {"relaxation_and_ground_state": ["The learned potential PET-MAD, first guess at the structure, which DFT may not use (5 atoms): 11 s on 4 vCPUs (Intel Xeon).", "Our DFT code, r²SCAN single point, 4 runs (5 atoms): from 10 s (243 k-points, light settings) to 21 s (864 k-points) on 4 vCPUs (AMD EPYC), summing to 59 s.", "Our DFT code, r²SCAN relaxation (5 atoms, 320 k-points, spin-polarised, 6 steps): 19 s on 16 vCPUs (AMD EPYC).", "Our DFT code, r²SCAN single point with band energies (5 atoms, 432 k-points, bands at 258 k-points): 33 s on 4 vCPUs (AMD EPYC).", "Our DFT code, r²SCAN single point with density of states (5 atoms, 147 k-points, 1,176-point k-mesh for the density of states): 17 s on 4 vCPUs (AMD EPYC).", "Our DFT code, r²SCAN+SOC single point with density of states (5 atoms, 147 k-points, 1,176-point k-mesh for the density of states): 18 s on 16 vCPUs (AMD EPYC).", "Together these used 18 vCPU-minutes."]}}